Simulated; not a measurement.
{"series": "on hydroxylated monoclinic HfO₂(-111), with 2.3 terminal OH and 2.3 bridging OH per nm²: first HfL₄ binds at O–H and loses L as HL; then the grafted group loses L as HL to another O–H; and in this step H₂O replaces the grafted group's L with OH, releasing HL", "what_changes": "the ligand L", "about": "These values are gathered from the members' own records, and the series may have further members that aren't given here. A pair of members is compared in the methods that have both. The methods disagree on it if two put it in opposite orders, each by more than any stated margin, and it's otherwise too close to tell if one is within that margin. Signs are counted likewise. A percentage is null where the mean size is within the margin. Agreement between methods doesn't show that they're right.", "quantities": [{"quantity": "the barrier from the lowest earlier minimum on the surface to the saddle, in eV", "methods_and_checks": ["Plane-wave PAW DFT on slabs in the DFT code, with no zero-point terms. A learned potential proposed the structures, r²SCAN+rVV10 converged them, and any other method is a single point on those. This sort of step missed our check against measurements. Against 4 measured apparent activation energies, of silanes with silica's OH and of water with Al–CH₃, with zero-point terms added, r²SCAN+rVV10 was off by 0.27 eV on average (31% of their mean size), and too low in 2. On the same structures the error was 0.26 eV (30%) in HSE06-D3(BJ), 0.28 eV (33%) in rev-vdW-DF2, 0.48 eV (56%) in RPBE. Of 5 differences over 0.3 eV between those cases, r²SCAN+rVV10 had the right sign in 3, and was off by 0.45 eV (55%) on average. One reference was measured in supercritical CO₂, and one is our slope through two measured rates. No barrier of a metal precursor, or on a nitride, was checked. As a rough test of energies, one molecule's ligand exchanges in r²SCAN+rVV10 released this share of a whole cycle's measured heat, which includes the film's condensation: 72% for Al₂O₃. RPBE has no dispersion term, so can put a state that dispersion binds, as it does a large adsorbed molecule, far too high. The methods' agreement is therefore also counted without it."], "members": [{"member": "Cl", "note": "Only a part of the step has a saddle."}, {"member": "NEtMe", "note": "Its own record lists a doubt. Its largest rise ends at a product far above its lowest.", "r²SCAN+rVV10": 0.77, "HSE06-D3(BJ)": 0.82, "rev-vdW-DF2": 0.7, "RPBE": 0.64, "ωB97M-V": 0.92}, {"member": "NMe₂", "note": "Its own record lists a doubt. It counts from the gas bound at another site.", "r²SCAN+rVV10": 0.83, "HSE06-D3(BJ)": 0.85, "rev-vdW-DF2": 0.73, "RPBE": 0.54, "ωB97M-V": 0.94}], "agreement": {"margin": 0.03, "all methods but RPBE": {"on_each_member's_sign": {"agree": 2, "disagree": 0}, "on_each_pair's_order": {"agree": 0, "disagree": 0, "too_close_to_tell": 1}}, "all methods": {"on_each_member's_sign": {"agree": 2, "disagree": 0}, "on_each_pair's_order": {"agree": 0, "disagree": 1}}, "HSE06-D3(BJ) against r²SCAN+rVV10": {"on_each_member's_sign": {"agree": 2, "disagree": 0}, "on_each_pair's_order": {"agree": 0, "disagree": 0, "too_close_to_tell": 1}, "mean_difference": 0.035, "mean_absolute_difference_as_percent_of_the_mean_size": 4.4, "mean_absolute_difference_in_changes_between_members_as_percent_of_their_mean_size": 50.0}, "rev-vdW-DF2 against r²SCAN+rVV10": {"on_each_member's_sign": {"agree": 2, "disagree": 0}, "on_each_pair's_order": {"agree": 0, "disagree": 0, "too_close_to_tell": 1}, "mean_difference": -0.085, "mean_absolute_difference_as_percent_of_the_mean_size": 10.6, "mean_absolute_difference_in_changes_between_members_as_percent_of_their_mean_size": 50.0}, "ωB97M-V against r²SCAN+rVV10": {"on_each_member's_sign": {"agree": 2, "disagree": 0}, "on_each_pair's_order": {"agree": 0, "disagree": 0, "too_close_to_tell": 1}, "mean_difference": 0.13, "mean_absolute_difference_as_percent_of_the_mean_size": 16.2, "mean_absolute_difference_in_changes_between_members_as_percent_of_their_mean_size": 66.7}, "RPBE against r²SCAN+rVV10": {"on_each_member's_sign": {"agree": 2, "disagree": 0}, "on_each_pair's_order": {"agree": 0, "disagree": 1}, "mean_difference": -0.21, "mean_absolute_difference_as_percent_of_the_mean_size": 26.2, "mean_absolute_difference_in_changes_between_members_as_percent_of_their_mean_size": 266.7}}}, {"quantity": "the largest rise on the whole way from the reactants to the products, any desorption included, in eV", "methods_and_checks": ["Plane-wave PAW DFT on slabs in the DFT code, with no zero-point terms. A learned potential proposed the structures, r²SCAN+rVV10 converged them, and any other method is a single point on those. This sort of step missed our check against measurements. Against 4 measured apparent activation energies, of silanes with silica's OH and of water with Al–CH₃, with zero-point terms added, r²SCAN+rVV10 was off by 0.27 eV on average (31% of their mean size), and too low in 2. On the same structures the error was 0.26 eV (30%) in HSE06-D3(BJ), 0.28 eV (33%) in rev-vdW-DF2, 0.48 eV (56%) in RPBE. Of 5 differences over 0.3 eV between those cases, r²SCAN+rVV10 had the right sign in 3, and was off by 0.45 eV (55%) on average. One reference was measured in supercritical CO₂, and one is our slope through two measured rates. No barrier of a metal precursor, or on a nitride, was checked. As a rough test of energies, one molecule's ligand exchanges in r²SCAN+rVV10 released this share of a whole cycle's measured heat, which includes the film's condensation: 72% for Al₂O₃. RPBE has no dispersion term, so can put a state that dispersion binds, as it does a large adsorbed molecule, far too high. The methods' agreement is therefore also counted without it."], "members": [{"member": "Cl", "note": "Its own record lists a doubt.", "r²SCAN+rVV10": 2.04, "HSE06-D3(BJ)": 2.02, "rev-vdW-DF2": 1.8, "RPBE": 1.3, "ωB97M-V": 1.97}, {"member": "NEtMe", "note": "Its own record lists a doubt. Its largest rise ends at a product far above its lowest.", "r²SCAN+rVV10": 1.44, "HSE06-D3(BJ)": 1.42, "rev-vdW-DF2": 1.18, "RPBE": 0.64, "ωB97M-V": 1.54}, {"member": "NMe₂", "note": "Its own record lists a doubt.", "r²SCAN+rVV10": 1.25, "HSE06-D3(BJ)": 1.22, "rev-vdW-DF2": 1.1, "RPBE": 0.54, "ωB97M-V": 1.3}], "agreement": {"margin": 0.03, "all methods but RPBE": {"on_each_member's_sign": {"agree": 3, "disagree": 0}, "on_each_pair's_order": {"agree": 3, "disagree": 0}}, "all methods": {"on_each_member's_sign": {"agree": 3, "disagree": 0}, "on_each_pair's_order": {"agree": 3, "disagree": 0}}, "HSE06-D3(BJ) against r²SCAN+rVV10": {"on_each_member's_sign": {"agree": 3, "disagree": 0}, "on_each_pair's_order": {"agree": 3, "disagree": 0}, "mean_difference": -0.0233, "mean_absolute_difference_as_percent_of_the_mean_size": 1.5, "mean_absolute_difference_in_changes_between_members_as_percent_of_their_mean_size": 1.3}, "rev-vdW-DF2 against r²SCAN+rVV10": {"on_each_member's_sign": {"agree": 3, "disagree": 0}, "on_each_pair's_order": {"agree": 3, "disagree": 0}, "mean_difference": -0.217, "mean_absolute_difference_as_percent_of_the_mean_size": 13.7, "mean_absolute_difference_in_changes_between_members_as_percent_of_their_mean_size": 13.9}, "ωB97M-V against r²SCAN+rVV10": {"on_each_member's_sign": {"agree": 3, "disagree": 0}, "on_each_pair's_order": {"agree": 3, "disagree": 0}, "mean_difference": 0.0267, "mean_absolute_difference_as_percent_of_the_mean_size": 4.7, "mean_absolute_difference_in_changes_between_members_as_percent_of_their_mean_size": 21.5}, "RPBE against r²SCAN+rVV10": {"on_each_member's_sign": {"agree": 3, "disagree": 0}, "on_each_pair's_order": {"agree": 3, "disagree": 0}, "mean_difference": -0.75, "mean_absolute_difference_as_percent_of_the_mean_size": 47.6, "mean_absolute_difference_in_changes_between_members_as_percent_of_their_mean_size": 11.4}}}, {"quantity": "the saddle's energy from the gas, in eV", "methods_and_checks": ["Plane-wave PAW DFT on slabs in the DFT code, with no zero-point terms. A learned potential proposed the structures, r²SCAN+rVV10 converged them, and any other method is a single point on those. This sort of step missed our check against measurements. Against 4 measured apparent activation energies, of silanes with silica's OH and of water with Al–CH₃, with zero-point terms added, r²SCAN+rVV10 was off by 0.27 eV on average (31% of their mean size), and too low in 2. On the same structures the error was 0.26 eV (30%) in HSE06-D3(BJ), 0.28 eV (33%) in rev-vdW-DF2, 0.48 eV (56%) in RPBE. Of 5 differences over 0.3 eV between those cases, r²SCAN+rVV10 had the right sign in 3, and was off by 0.45 eV (55%) on average. One reference was measured in supercritical CO₂, and one is our slope through two measured rates. No barrier of a metal precursor, or on a nitride, was checked. As a rough test of energies, one molecule's ligand exchanges in r²SCAN+rVV10 released this share of a whole cycle's measured heat, which includes the film's condensation: 72% for Al₂O₃. RPBE has no dispersion term, so can put a state that dispersion binds, as it does a large adsorbed molecule, far too high. The methods' agreement is therefore also counted without it."], "members": [{"member": "Cl", "note": "Only a part of the step has a saddle."}, {"member": "NEtMe", "note": "Its own record lists a doubt. Its largest rise ends at a product far above its lowest.", "r²SCAN+rVV10": -0.62, "HSE06-D3(BJ)": -0.45, "rev-vdW-DF2": -0.49, "RPBE": 0.04, "ωB97M-V": -0.39}, {"member": "NMe₂", "note": "Its own record lists a doubt.", "r²SCAN+rVV10": -0.73, "HSE06-D3(BJ)": -0.58, "rev-vdW-DF2": -0.58, "RPBE": -0.07, "ωB97M-V": -0.6}], "agreement": {"margin": 0.03, "all methods but RPBE": {"on_each_member's_sign": {"agree": 2, "disagree": 0}, "on_each_pair's_order": {"agree": 1, "disagree": 0}}, "all methods": {"on_each_member's_sign": {"agree": 1, "disagree": 1}, "on_each_pair's_order": {"agree": 1, "disagree": 0}}, "HSE06-D3(BJ) against r²SCAN+rVV10": {"on_each_member's_sign": {"agree": 2, "disagree": 0}, "on_each_pair's_order": {"agree": 1, "disagree": 0}, "mean_difference": 0.16, "mean_absolute_difference_as_percent_of_the_mean_size": 23.7, "mean_absolute_difference_in_changes_between_members_as_percent_of_their_mean_size": 18.2}, "rev-vdW-DF2 against r²SCAN+rVV10": {"on_each_member's_sign": {"agree": 2, "disagree": 0}, "on_each_pair's_order": {"agree": 1, "disagree": 0}, "mean_difference": 0.14, "mean_absolute_difference_as_percent_of_the_mean_size": 20.7, "mean_absolute_difference_in_changes_between_members_as_percent_of_their_mean_size": 18.2}, "ωB97M-V against r²SCAN+rVV10": {"on_each_member's_sign": {"agree": 2, "disagree": 0}, "on_each_pair's_order": {"agree": 1, "disagree": 0}, "mean_difference": 0.18, "mean_absolute_difference_as_percent_of_the_mean_size": 26.7, "mean_absolute_difference_in_changes_between_members_as_percent_of_their_mean_size": 90.9}, "RPBE against r²SCAN+rVV10": {"on_each_member's_sign": {"agree": 1, "disagree": 1}, "on_each_pair's_order": {"agree": 1, "disagree": 0}, "mean_difference": 0.66, "mean_absolute_difference_as_percent_of_the_mean_size": 97.8, "mean_absolute_difference_in_changes_between_members_as_percent_of_their_mean_size": 0.0}}}, {"quantity": "the adsorption energy, in eV", "methods_and_checks": ["Plane-wave PAW DFT on slabs in the DFT code, with no zero-point terms. A learned potential proposed the structures, r²SCAN+rVV10 converged them, and any other method is a single point on those. This sort of step missed our check against measurements. Against 4 measured apparent activation energies, of silanes with silica's OH and of water with Al–CH₃, with zero-point terms added, r²SCAN+rVV10 was off by 0.27 eV on average (31% of their mean size), and too low in 2. On the same structures the error was 0.26 eV (30%) in HSE06-D3(BJ), 0.28 eV (33%) in rev-vdW-DF2, 0.48 eV (56%) in RPBE. Of 5 differences over 0.3 eV between those cases, r²SCAN+rVV10 had the right sign in 3, and was off by 0.45 eV (55%) on average. One reference was measured in supercritical CO₂, and one is our slope through two measured rates. No barrier of a metal precursor, or on a nitride, was checked. As a rough test of energies, one molecule's ligand exchanges in r²SCAN+rVV10 released this share of a whole cycle's measured heat, which includes the film's condensation: 72% for Al₂O₃. RPBE has no dispersion term, so can put a state that dispersion binds, as it does a large adsorbed molecule, far too high. The methods' agreement is therefore also counted without it."], "members": [{"member": "Cl", "note": "Its own record lists a doubt.", "r²SCAN+rVV10": -1.6, "HSE06-D3(BJ)": -1.51, "rev-vdW-DF2": -1.41, "RPBE": -0.86, "ωB97M-V": -1.55}, {"member": "NEtMe", "note": "Its own record lists a doubt. Its largest rise ends at a product far above its lowest.", "r²SCAN+rVV10": -1.4, "HSE06-D3(BJ)": -1.26, "rev-vdW-DF2": -1.19, "RPBE": -0.6, "ωB97M-V": -1.32}, {"member": "NMe₂", "note": "Its own record lists a doubt.", "r²SCAN+rVV10": -1.55, "HSE06-D3(BJ)": -1.43, "rev-vdW-DF2": -1.31, "RPBE": -0.61, "ωB97M-V": -1.53}], "agreement": {"margin": 0.03, "all methods but RPBE": {"on_each_member's_sign": {"agree": 3, "disagree": 0}, "on_each_pair's_order": {"agree": 2, "disagree": 0, "too_close_to_tell": 1}}, "all methods": {"on_each_member's_sign": {"agree": 3, "disagree": 0}, "on_each_pair's_order": {"agree": 1, "disagree": 0, "too_close_to_tell": 2}}, "HSE06-D3(BJ) against r²SCAN+rVV10": {"on_each_member's_sign": {"agree": 3, "disagree": 0}, "on_each_pair's_order": {"agree": 3, "disagree": 0}, "mean_difference": 0.117, "mean_absolute_difference_as_percent_of_the_mean_size": 7.7, "mean_absolute_difference_in_changes_between_members_as_percent_of_their_mean_size": 25.0}, "rev-vdW-DF2 against r²SCAN+rVV10": {"on_each_member's_sign": {"agree": 3, "disagree": 0}, "on_each_pair's_order": {"agree": 3, "disagree": 0}, "mean_difference": 0.213, "mean_absolute_difference_as_percent_of_the_mean_size": 14.1, "mean_absolute_difference_in_changes_between_members_as_percent_of_their_mean_size": 25.0}, "ωB97M-V against r²SCAN+rVV10": {"on_each_member's_sign": {"agree": 3, "disagree": 0}, "on_each_pair's_order": {"agree": 2, "disagree": 0, "too_close_to_tell": 1}, "mean_difference": 0.05, "mean_absolute_difference_as_percent_of_the_mean_size": 3.3, "mean_absolute_difference_in_changes_between_members_as_percent_of_their_mean_size": 30.0}, "RPBE against r²SCAN+rVV10": {"on_each_member's_sign": {"agree": 3, "disagree": 0}, "on_each_pair's_order": {"agree": 2, "disagree": 0, "too_close_to_tell": 1}, "mean_difference": 0.827, "mean_absolute_difference_as_percent_of_the_mean_size": 54.5, "mean_absolute_difference_in_changes_between_members_as_percent_of_their_mean_size": 100.0}}}, {"quantity": "the reaction energy, in eV", "methods_and_checks": ["Plane-wave PAW DFT on slabs in the DFT code, with no zero-point terms. A learned potential proposed the structures, r²SCAN+rVV10 converged them, and any other method is a single point on those. This sort of step missed our check against measurements. Against 4 measured apparent activation energies, of silanes with silica's OH and of water with Al–CH₃, with zero-point terms added, r²SCAN+rVV10 was off by 0.27 eV on average (31% of their mean size), and too low in 2. On the same structures the error was 0.26 eV (30%) in HSE06-D3(BJ), 0.28 eV (33%) in rev-vdW-DF2, 0.48 eV (56%) in RPBE. Of 5 differences over 0.3 eV between those cases, r²SCAN+rVV10 had the right sign in 3, and was off by 0.45 eV (55%) on average. One reference was measured in supercritical CO₂, and one is our slope through two measured rates. No barrier of a metal precursor, or on a nitride, was checked. As a rough test of energies, one molecule's ligand exchanges in r²SCAN+rVV10 released this share of a whole cycle's measured heat, which includes the film's condensation: 72% for Al₂O₃. RPBE has no dispersion term, so can put a state that dispersion binds, as it does a large adsorbed molecule, far too high. The methods' agreement is therefore also counted without it."], "members": [{"member": "Cl", "note": "Its own record lists a doubt.", "r²SCAN+rVV10": 0.35, "HSE06-D3(BJ)": 0.43, "rev-vdW-DF2": 0.27, "RPBE": 0.15, "ωB97M-V": 0.38}, {"member": "NEtMe", "note": "Its own record lists a doubt. Its largest rise ends at a product far above its lowest.", "r²SCAN+rVV10": -0.71, "HSE06-D3(BJ)": -0.58, "rev-vdW-DF2": -0.7, "RPBE": -1.5, "ωB97M-V": -0.62}, {"member": "NMe₂", "note": "Its own record lists a doubt.", "r²SCAN+rVV10": -0.48, "HSE06-D3(BJ)": -0.38, "rev-vdW-DF2": -0.46, "RPBE": -0.75, "ωB97M-V": -0.48}], "agreement": {"margin": 0.03, "all methods but RPBE": {"on_each_member's_sign": {"agree": 3, "disagree": 0}, "on_each_pair's_order": {"agree": 3, "disagree": 0}}, "all methods": {"on_each_member's_sign": {"agree": 3, "disagree": 0}, "on_each_pair's_order": {"agree": 3, "disagree": 0}}, "HSE06-D3(BJ) against r²SCAN+rVV10": {"on_each_member's_sign": {"agree": 3, "disagree": 0}, "on_each_pair's_order": {"agree": 3, "disagree": 0}, "mean_difference": 0.103, "mean_absolute_difference_as_percent_of_the_mean_size": 20.1, "mean_absolute_difference_in_changes_between_members_as_percent_of_their_mean_size": 4.7}, "rev-vdW-DF2 against r²SCAN+rVV10": {"on_each_member's_sign": {"agree": 3, "disagree": 0}, "on_each_pair's_order": {"agree": 3, "disagree": 0}, "mean_difference": -0.0167, "mean_absolute_difference_as_percent_of_the_mean_size": 7.1, "mean_absolute_difference_in_changes_between_members_as_percent_of_their_mean_size": 9.4}, "ωB97M-V against r²SCAN+rVV10": {"on_each_member's_sign": {"agree": 3, "disagree": 0}, "on_each_pair's_order": {"agree": 3, "disagree": 0}, "mean_difference": 0.04, "mean_absolute_difference_as_percent_of_the_mean_size": 7.8, "mean_absolute_difference_in_changes_between_members_as_percent_of_their_mean_size": 8.5}, "RPBE against r²SCAN+rVV10": {"on_each_member's_sign": {"agree": 3, "disagree": 0}, "on_each_pair's_order": {"agree": 3, "disagree": 0}, "mean_difference": -0.42, "mean_absolute_difference_as_percent_of_the_mean_size": 81.8, "mean_absolute_difference_in_changes_between_members_as_percent_of_their_mean_size": 55.7}}}]}